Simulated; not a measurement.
{"formula": "CuHg2GaTe4", "space_group": "I-42m", "property": "lattice thermal conductivity", "of": {"temperature_K": 600}, "method": {"name": "the phonons' Boltzmann equation with three-phonon, four-phonon and isotope scattering but none by electrons, and wave-like tunnelling between branches, on forces from r²SCAN+rVV10", "program": "The DFT code, phono3py 4.13 and FourPhonon 1.3, with our own scripts for the force constants", "known_error": "In our tests near 300 K, some in PBEsol, crystals that were too anharmonic for this method or had imaginary modes came out at 0.3 to 4 times the measured value."}, "notes": ["The crystal is taken as perfectly ordered, and any mixing of its elements on one kind of site, as in a solid solution, would usually lower the conductivity, and greatly if their masses differ widely.", "The supercells' electrons are smeared by 0.2 eV, which weakens any anomaly that comes from the Fermi surface.", "Wavevectors q are in the reciprocal axes of the conventional cell.", "The values leave out spin–orbit coupling.", "The remaining notes are on the crystal's structure and ground state.", "r²SCAN+rVV10 puts Cu's and Ag's filled d levels too high, so such a compound's gap is typically 0.6 to 1.1 eV too narrow, and can close."], "caution": "Some of these results are doubtful; see the notes after them.", "structure": {"cell": {"a": 6.214, "c": 12.686}, "sites": [["Cu", "2a", 0, 0, 0], ["Hg", "4d", 0, 0.5, 0.25], ["Ga", "2b", 0, 0, 0.5], ["Te", "8i", 0.245, 0.245, 0.1117]], "relaxed_in": "r²SCAN+rVV10", "starting_structure": "a calculated one, made by putting other elements into a structure from the Materials Project or the Crystallography Open Database and relaxing it with the learned potential PET-OMat"}, "values": {"conductivity_W_per_m_K": null}, "ground_state": {"method": "r²SCAN+rVV10", "program": "dft", "energy_above_hull_meV_per_atom": 13, "magnetic_order": "none"}, "notes_on_the_results": {"notes": ["The conductivity isn't settled, since in displacements as large as thermal motion's at 600 K the cubic forces are 34.0% of the harmonic ones, and we trust force constants of the lattice at rest only up to 30%. The fitted force constants give no imaginary phonon.", "Its phonons' widths are on average 10.3% of their frequencies, where we trust this perturbation theory only up to 8%. Without four-phonon scattering, whose calculated rates are unsure once they are so high, the mean width would be 6.0%. The solution itself came to 0.64 W/(m K), as a mean over directions. That and the figures below may be far off, and count as no values. In our tests, crystals that were too anharmonic mostly came out at 0.4 to 0.9 times their measured conductivities, but CuI at 4 times. The force constants were fitted to the forces in 140 randomly displaced supercells, without the long-range forces of Born charges, which need a gap.", "By direction, the solution came to 0.72 W/(m K) in the plane of a and b, and 0.47 along c.", "In r²SCAN+rVV10 the crystal has no gap, or one of under 0.1 eV. Heat that electrons carry, which is most of a good metal's, is left out, and so is their scattering of phonons. In our test, InAs, InSb and black phosphorus, whose calculated gaps are under 0.1 eV, came within 13% of their measured conductivities. Cu, TiC and θ-TaN came within 15% of the lattice's part in published calculations that have that scattering, but W was 4 times as high. Al was about 2 to 3.5 times as high as published even without it. TiN, HfN, TaC and NbC, which were checked for their high values, were 4 to 9 times as high as published lattice parts.", "The heat capacity is 1.34 MJ/(m³ K). In displacements as large as classical thermal motion's, the cubic forces are 34% of the harmonic ones. The strongest bonds set that figure, which says little of a loosely held atom. Over all the modes, most of which carry little heat, the phonons' widths are on average 10.3% of their frequencies, and would be 6.0% without four-phonon scattering. Four-phonon collisions make 41% of the scattering of those that carry the heat.", "Half of the heat is carried by phonons below 27 cm⁻¹, and nine tenths below 77, in a spectrum that reaches 202 and whose widest gap runs from 164 to 179. Half is carried by free paths of over 4.9 nm, in modes that hold 1.6% of the heat capacity. Half is carried by phonons that are faster than 1.5 km/s, and half by those that live longer than 3.9 ps. These medians follow whichever modes still carry the heat, so more scattering can raise them.", "By frequency, in steps of 10 cm⁻¹ from zero, the shares of the heat are 15, 24, 16, 8, 9, 10, 5, 5 and 3%, with 5% above 90. By branch, counted from the lowest at each wavevector, the first 6 carry 18, 22, 17, 3, 2 and 1%, and the other 18 together 37%.", "These are the 8 modes with the largest shares of the heat on this mesh of 1,210 wavevectors, each with its number of equivalent wavevectors, its frequency, speed and lifetime, and their joint share: branch 2 at q = (1/11, 0, 0), ×4, 9 cm⁻¹, 1.8 km/s, 77 ps, 4.8%; branch 3 at q = (1/11, 0, 0), ×4, 14 cm⁻¹, 2.9 km/s, 29 ps, 4.5%; branch 3 at q = (0, 0, 1/5), ×2, 16 cm⁻¹, 3.0 km/s, 39 ps, 3.9%; branch 1 at q = (1/11, 0, 0), ×4, 8 cm⁻¹, 1.6 km/s, 67 ps, 3.3%; branch 1 at q = (1/11, 0, 1/5), ×8, 8 cm⁻¹, 1.1 km/s, 68 ps, 3.0%; branch 2 at q = (1/11, 1/11, 0), ×4, 13 cm⁻¹, 1.8 km/s, 40 ps, 2.2%; branch 2 at q = (1/11, 1/11, 1/5), ×8, 12 cm⁻¹, 1.3 km/s, 38 ps, 1.8%; branch 1 at q = (1/11, 1/11, 0), ×4, 8 cm⁻¹, 1.1 km/s, 83 ps, 1.7%. The modes nearest Γ also stand for the longer waves that the mesh misses, so their shares, and those of the lowest frequencies, depend on the mesh. The four-phonon rates are sampled at random, so the lifetime and share of a mode that is scattered mostly that way can be far off.", "It would be 71% higher without four-phonon scattering, the same with one isotope of each element, and 1% lower by relaxation times, which treat every collision as resisting the flow. Tunnelling between modes gives 18% of it, or 0.12 W/(m K), which is left out of the shares of the heat above. Our own correction for the longest sound waves, which phono3py's mesh samples poorly, gives 10% of the conductivity. In grains of 100 nm, whose walls scatter every phonon, it is 0.53 W/(m K), or 83% as much. Of the heat in those grains, tunnelling aside, half is carried below 34 cm⁻¹ and nine tenths below 79, and the lowest three branches carry 47%. With the bulk crystal's tunnelling, the conductivity within such a grain is 0.61 W/(m K) along a, 0.61 along b and 0.38 along c. Tunnelling isn't calculated again for the mean values without four-phonon scattering, with one isotope of each element and in grains, but is held at 0.12 W/(m K).", "By the fitted force constants, the lowest optical mode at Γ is 29 cm⁻¹, moving the atoms mostly perpendicular to c, with 40% of its kinetic energy on Te, 38% on Hg and 13% on Cu; and the lowest mode of the waves that double the cell, at the zone-boundary point q = (0, 0, 1), is 19 cm⁻¹, with 73% of its kinetic energy on Hg and 27% on Te. Under 40 cm⁻¹ the fit can be off by tens of cm⁻¹, and can hide a weak instability.", "At 600 K its phonons are strongly damped. Heat then also shifts their frequencies, which is left out, and can change the value by a third or more.", "A separate calculation of its harmonic spectrum, by frozen waves, found no imaginary mode at its own wavevectors.", "The remaining notes are on the crystal's structure and ground state.", "Another structure of this formula, one from Alexandria in space group I-4, lies 13 meV per atom below the crystal."]}, "run_times": {"this_property": ["Drawing of randomly displaced supercells: 1 s on 4 vCPUs (Intel Xeon).", "r²SCAN+rVV10 single point, 144 runs: from 18 s (32 atoms, 16 k-points) to 97 s (40 atoms, 60 k-points) on 16 vCPUs (AMD EPYC), summing to 87 min.", "phono3py and FourPhonon, phonon Boltzmann transport with three-phonon scattering and randomly sampled four-phonon processes, after a fit of force constants to given forces (8 atoms, 1,210 three-phonon q-points): 3.4 min on 16 vCPUs (AMD EPYC).", "Together these used 24 vCPU-hours."]}}